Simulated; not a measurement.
{"material": "amorphous Ta₇₄Ge₂₆ oxide", "nominal_atomic_percent": {"Ge": 7.72, "O": 70.33, "Ta": 21.96}, "how_its_cells_were_made": "The learned potential PET-MAD-S 1.6 cooled 6 melts of about 100 atoms (starting temperature 4100 to 4500 K) at 91 to 98 K/ps, with its pressure corrected to DFT's, to 45% of their starting temperature, and then to 300 K in a few ps. VASP, in r²SCAN+rVV10 without spin, then relaxed each glass's atoms and volume at 0 K. Springs kept the hot anions from pairing. So fast a quench leaves more disorder than a real glass has, and the composition may really crystallise or unmix.", "cell": "Number 5 of 6. One cell's values scatter about the glass's.", "atoms_in_the_cell": {"Ge": 8, "O": 71, "Ta": 22}, "structure": {"method": "A learned potential's quench, last relaxed in r²SCAN+rVV10 by our DFT code.", "cubic_cell_side_angstrom": 11.216, "positions_angstrom": {"Ge": [[4.56, 6.94, 4.84], [1.77, 3.83, 0.91], [8.6, 8.97, 0.09], [11.21, 1.53, 10.67], [4.16, 4.93, 2.69], [7.99, 8.56, 8.46], [2.48, 6.61, 0.53], [3.99, 9.97, 4.48]], "O": [[9.94, 2.91, 2.52], [3.36, 6.33, 2.02], [9.9, 10.57, 7.59], [10.26, 9.25, 0.42], [4.56, 5.66, 8.89], [5.44, 2.52, 8.29], [10.06, 9.09, 5.22], [7.69, 10.62, 4.11], [4.8, 7.25, 6.53], [8.48, 5.84, 5.58], [3.24, 7.44, 10.48], [0.69, 1.63, 3.55], [7.86, 8.05, 4.18], [0.19, 4.62, 7.48], [2.79, 10.0, 11.13], [5.58, 6.52, 11.11], [8.05, 2.29, 9.01], [3.56, 0.98, 1.39], [10.34, 6.61, 3.43], [3.26, 4.29, 4.1], [8.28, 2.04, 4.21], [7.84, 9.64, 1.5], [10.29, 4.24, 4.55], [2.7, 10.21, 3.33], [1.0, 8.9, 7.1], [2.33, 3.28, 8.69], [3.23, 9.84, 6.02], [5.61, 4.41, 1.71], [0.94, 10.86, 1.56], [5.26, 10.01, 2.06], [7.86, 9.13, 6.85], [1.97, 2.71, 6.06], [5.79, 1.85, 2.72], [6.6, 7.38, 2.08], [8.99, 5.06, 8.36], [9.61, 1.52, 0.12], [8.4, 7.17, 0.04], [0.66, 8.8, 9.47], [1.22, 2.22, 0.54], [0.72, 4.76, 1.96], [7.59, 4.84, 10.63], [5.65, 2.34, 5.56], [6.71, 7.45, 8.77], [7.52, 0.65, 6.47], [4.09, 4.05, 6.79], [2.16, 5.05, 10.96], [5.39, 0.78, 10.99], [11.02, 2.45, 9.22], [1.15, 0.76, 7.6], [7.94, 3.6, 6.59], [5.03, 8.53, 4.07], [2.83, 7.26, 5.02], [5.3, 11.05, 4.66], [10.55, 6.7, 6.52], [9.45, 7.61, 8.78], [8.1, 9.71, 9.81], [10.13, 0.45, 5.13], [3.32, 3.48, 1.74], [1.24, 7.78, 0.98], [7.0, 2.54, 0.56], [2.02, 6.67, 7.79], [4.48, 3.29, 10.58], [5.42, 9.14, 10.56], [3.91, 8.65, 8.35], [8.45, 5.22, 2.0], [9.9, 4.28, 11.03], [11.17, 6.2, 9.8], [3.28, 1.48, 4.08], [10.37, 2.7, 6.35], [0.43, 11.14, 10.11], [5.29, 5.74, 3.87]], "Ta": [[9.3, 5.86, 10.0], [6.82, 5.8, 1.01], [9.63, 4.66, 6.56], [10.22, 2.18, 4.35], [4.12, 3.88, 8.7], [9.45, 7.31, 4.87], [4.57, 10.41, 0.36], [6.77, 9.02, 2.93], [3.64, 2.95, 5.28], [6.56, 1.21, 4.26], [7.04, 2.23, 7.36], [10.15, 4.76, 2.64], [0.91, 9.48, 0.22], [8.44, 2.93, 10.74], [5.02, 2.34, 0.87], [0.81, 2.8, 7.6], [8.84, 10.43, 5.74], [2.14, 0.69, 2.7], [0.3, 7.18, 8.19], [4.92, 7.48, 9.51], [2.98, 8.09, 6.81], [0.38, 10.42, 8.17]]}}, "density": {"method": "The volume that VASP's r²SCAN+rVV10 gave after the learned potential's quench.", "known_error": "It was 4% from the measured density (root mean square) in 45 oxide glasses and dense films.", "g_per_cm3": 6.71}, "thermal_conductivity": {"method": "Calculated by the harmonic theory of Allen and Feldman, in r²SCAN+rVV10 without spin, by our plane-wave PAW DFT code. That relaxed the cell's atoms again at its volume, to 0.003 eV/Å, and found its force constants by perturbation theory, at 500 eV and Γ. They were interpolated to 4×4×4 wavevectors, with the long-ranged forces of the Born charges. A mode's diffusivity sums its couplings to the others by the heat flux, and we gave that sum's delta function a Gaussian's standard deviation of 1.1 meV, which is four spacings of the lower half of the modes. The modes have Bose–Einstein statistics, and the structure is frozen at every temperature. Anharmonicity, the long free paths of sound waves, any electrons' heat and a film's interfaces are left out.", "known_error": "It usually reads low, and it failed its check on films. For about 55 bulk oxide glasses at room temperature, it gave a median 0.8 of the measured value, and 0.65 to 1.1 for eight in ten. About a quarter of those were measured as diffusivities, which we multiplied by our own heat capacities. For 19 oxide and nitride films the median was 0.8 too, but that range was 0.5 to 1.6, and it predicted the changes between one laboratory's films no better than assuming none. In–Zn and In–Ga–Zn oxides read 0.45 to 0.75, and no oxide of Hf or Zr could be checked. Other temperatures are nearly unchecked, and the cold values can be much lower still, as Si₃N₄'s was at 100 K.", "at_300_k_w_per_m_k": 0.664, "along_x_y_and_z_at_300_k_w_per_m_k": [0.633, 0.669, 0.692], "by_temperature_w_per_m_k": {"100 K": 0.358, "150 K": 0.476, "200 K": 0.558, "250 K": 0.619, "300 K": 0.664, "400 K": 0.725, "500 K": 0.761, "600 K": 0.784}}, "dielectric_response": {"method": "Perturbation theory in r²SCAN+rVV10 by our DFT code, on a shifted 2×2×2 mesh, with the ions' part from the harmonic modes at Γ. One soft mode can dominate that part in a cell.", "known_error": "These weren't themselves checked against measurements. In 356 oxide cells both constants were a median 2% above those of a method in VASP, whose static constant erred by about 25% against measured oxides. That one was 1.6 to 1.8 times too high for five of nine films with much La or Zr, and only 0.4 to 0.6 of the four highest measured constants, those of Nb₂O₅, SrTa₂O₆, LaLuO₃ and a bismuth borate.", "electronic_dielectric_constant": 4.01, "static_dielectric_constant": 18.2, "mean_born_charges_e": {"Ge": 3.76, "O": -2.37, "Ta": 6.28}}, "run_times": ["r²SCAN+rVV10 relaxation, perturbation theory with a field and Allen–Feldman sums in our DFT code (101 atoms): 666 s on 16 vCPUs (AMD EPYC)."]}